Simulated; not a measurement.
{"property": "XPS core-level shifts at a defect", "host": "silicon", "formula": "Si", "space_group": "Fd-3m", "defect": "N on a site of Si next to an interstitial N", "symbol": "N_Si–N_i(0)", "charge": 0, "series": ["Core-level shifts of N in silicon", "Core-level shifts of the host's atoms around a guest on a site of Si next to an interstitial N in silicon"], "method": "Every value is calculated by DFT, and not measured, in the plane-wave PAW program VASP 6.6.1. The cell has 216 sites, on a lattice from r²SCAN in our DFT code, with one mean-value k-point, a cutoff of 410 eV and the PAW files N and Si_GW. The start is the lowest state of this charge in an earlier search of many sites, shapes and spins, in r²SCAN and HSE06. Its relaxation is in the meta-GGA r²SCAN, as a closed shell. That state's bonds, charges and core levels are used to choose at most three atoms, within 5.5 Å of the defect. On that structure, r²SCAN, the screened hybrid HSE06 and the GGA PBEsol give each one's binding energy as the difference of two total energies (ΔSCF), without and with a whole core hole. Its electron leaves the cell, the valence electrons relax, and the atoms and the other core electrons are held. The hole has no spin, and there is no spin–orbit coupling. Such an energy holds a constant of the PAW file, so only its shift is given, from a reference in the same supercell. Our own code aligns each cell with the perfect one by its far atoms' core levels, and takes out the potential of a charged defect's images, as Kumagai and Oba's point charges (Phys. Rev. B 89, 195205) in the crystal's calculated static permittivity. The warm-ups start from neutral atoms' density, which in a charged cell draws a harmless warning from VASP's mixer (BRMIX).", "definitions": "A positive shift is to a higher binding energy. It's that between two peaks of one sample, with one Fermi level, in the limit of few defects. A defect that moves the Fermi level also moves all the peaks together, which isn't counted. A charged defect's own potential is counted, with no screening by free carriers or by a nearby defect of the other sign. The initial-state part is from the Kohn–Sham core level in the ground state, and the screening part is the rest, which is negative where the electrons screen the hole better than at the reference. The final state is the one that an SCF with a closed shell reached, and there are no satellites, widths or intensities. Few atoms lie beside a dilute defect, so a shift doesn't show that its peak could be seen. A small v is a vacancy.", "lab_check": "This method missed its lab check, whose mark was a mean miss of 25%. On 36 shifts of a host's atom with one or two known bonds changed, r²SCAN's mean miss was 0.63 eV, or 56% of the measured shifts' mean size (59% in HSE06 and 52% in PBEsol). Of the 34 that were measured at 0.3 eV or more, it gave 33 the right sign and 1 almost no shift, but it gave the smaller shift of Si–H in silicon the wrong sign. All are lines of O, C, Si, Ge or As, so no metal's line was checked, and none was measured at a lone defect in a bulk crystal. They are of the same bond at a surface, at an interface or in a film, where its strain, screening and charge differ. Our shift was too large in 13 of the 14 where our defect was charged (mostly O–H), and too small in 15 of the 22 where it was neutral. On 6 shifts between two forms of a guest, mostly in heavily doped or implanted samples, r²SCAN's mean miss was 2.55 eV (89%), with every sign right. Most of that miss is from two shifts in SiO₂ between forms of opposite charge, which it made about 2.5 times too large.", "known_error": "In our tests in r²SCAN, a cell about twice as large moved 35 shifts at 16 charged defects by a mean 0.02 eV (1.5% of their mean size) and at most 0.08, and 12 shifts at 6 neutral ones by a mean 0.04 eV (6%) and at most 0.15, at a deep defect in silicon. A cutoff of 600 eV with harder PAW files for the light elements moved 20 shifts by a mean 0.01 eV (0.7%). Like atoms' core levels in the perfect cells differ by up to 0.04 eV, and mostly by under 0.01, so a shift of under 0.1 eV means little. Searching 61 defects again, with three times the random moves, found a lower state at 7 of their 183 stable charges (4%).", "notes": ["With one k-point, atoms that should be alike beside a deep defect in silicon can differ in their places and shifts, and the most shifted of them is the one given. ", "In our tests on a few gas molecules, the frozen core of this PAW file for Si made Si 2p shifts about 10% larger than all-electron ΔSCF's in PySCF with bonds to F or Cl, and about 20% with bonds to O."], "lines": [{"line": "N 1s", "atom": "N2", "which": "the defect's own N", "neighbours_in_r²SCAN": "3 Si at 1.77 to 1.82 Å", "against": "the line of N_Si(-1) in the same crystal", "shift_eV": {"r²SCAN": 0.34, "HSE06": 0.33, "PBEsol": 0.31}, "agreement_between_methods": "The three methods agree on the sign. They span 0.03 eV, or 9% of their mean size.", "parts_in_r²SCAN_eV": {"initial_state": 0.1, "screening": 0.24}, "alignment_and_images_included_in_r²SCAN_eV": 0.22, "reference_sites_in_r²SCAN": [{"neighbours": "3 Si at 1.83 Å"}], "shift_in_r²SCAN_in_a_cell_of_512_sites_eV": 0.33}, {"line": "Si 2p", "atom": "Si1", "which": "part of the defect itself, on no site of Si's own or sharing one", "neighbours_in_r²SCAN": "2 N at 1.77 Å and 2 Si at 2.50 Å", "against": "the line of Si in the perfect crystal", "agreement_between_methods": "The three methods agree on the sign. They span 0.17 eV, or 13% of their mean size.", "parts_in_r²SCAN_eV": {"initial_state": 1.21, "screening": 0.16}, "alignment_and_images_included_in_r²SCAN_eV": -0.02, "reference_sites_in_r²SCAN": [{"neighbours": "4 Si at 2.36 Å"}], "shift_in_r²SCAN_in_a_cell_of_512_sites_eV": 1.36}, {"line": "Si 2p", "atom": "Si10", "which": "of the Si at and around the defect, the one with the largest negative initial-state shift, which is on or near a site of its own, 3.2 Å from the nearest part of the defect", "neighbours_in_r²SCAN": "4 Si at 2.32 to 2.36 Å", "against": "the line of Si in the perfect crystal", "shift_eV": {"r²SCAN": -0.17, "HSE06": -0.17, "PBEsol": -0.16}, "agreement_between_methods": "The three methods agree on the sign. They span 0.01 eV, or 6% of their mean size.", "parts_in_r²SCAN_eV": {"initial_state": -0.17, "screening": 0.0}, "alignment_and_images_included_in_r²SCAN_eV": -0.02, "reference_sites_in_r²SCAN": [{"neighbours": "4 Si at 2.36 Å"}], "shift_in_r²SCAN_in_a_cell_of_512_sites_eV": -0.16}], "structure_in_r²SCAN": {"shape": "One Si lies between the sites, with 2 N at 1.77 Å and 6 Si at 2.50 to 3.06 Å. One N lies 0.79 Å from a 4-fold site of Si, with 3 Si at 1.77 to 1.82 Å. One N lies 0.79 Å from a 4-fold site of Si, with 3 Si at 1.77 to 1.82 Å.", "largest_force_eV_per_Å": 0.03, "triplet_above_the_closed_shell_at_this_structure_and_k_point_eV": 1.08, "nearest_and_most_shifted_atoms": {"columns": "atom, x, y and z (Å from the defect's middle), and initial-state shift (eV; N 1s and Si 2p) from its own site in the perfect crystal, or for one of the defect's own atoms from its reference", "rows": ["Si1 0.000 0.511 0.511 +1.21", "N2 0.347 0.706 -1.218 +0.10", "N3 -0.347 -1.217 0.707 +0.10", "Si4 0.581 -1.988 2.027 +0.60", "Si5 -0.581 2.026 -1.988 +0.60", "Si6 1.696 -0.318 -1.894 +0.86", "Si7 -1.696 -1.893 -0.316 +0.86", "Si8 1.897 2.034 1.072 +0.12", "Si9 -1.899 1.071 2.035 +0.12", "Si10 2.076 -3.291 0.818 -0.17", "Si11 -2.077 0.818 -3.290 -0.17", "Si12 0.639 -1.885 -3.277 -0.11", "Si13 -0.640 -3.277 -1.884 -0.11", "Si14 0.691 3.547 -3.258 -0.08", "Si15 -0.692 -3.258 3.548 -0.08", "Si16 3.306 0.864 -3.210 +0.02", "Si17 3.215 -1.718 -0.527 +0.24", "Si18 -3.215 -0.527 -1.717 +0.24", "Si19 3.250 3.419 -0.446 +0.20"]}, "references": {"N_Si(-1)": "One N lies 0.76 Å from a 4-fold site of Si, with 3 Si at 1.83 Å."}, "primitive_cell_Å": ["0.0000 2.7221 -2.7221", "-2.7221 -2.7221 0.0000", "0.0000 2.7221 2.7221"], "supercell_matrix": [[-3, -6, -3], [-3, 0, 3], [-3, 0, -3]], "nearest_image_Å": 16.3}, "run_times": ["r²SCAN relaxation in VASP, with core levels and a triplet's single point, 2 runs (216 to 217 atoms): 1,553 to 2,436 s each on 16 vCPUs (AMD EPYC).", "r²SCAN relaxation of the perfect cell in VASP, with core levels and Bader charges (216 atoms): 645 s on 16 vCPUs (AMD EPYC).", "r²SCAN single point in VASP, and its Bader charges in critic2 (216 atoms): 600 s on 16 vCPUs (AMD EPYC).", "r²SCAN single points without a core hole and with each, in VASP, from a semilocal warm-up, 3 runs (216 to 217 atoms): 972 to 4,437 s each on 16 vCPUs (AMD EPYC, Intel Xeon).", "HSE06 single point without a core hole, in VASP, from a semilocal warm-up, 3 runs (216 to 217 atoms): 1,399 to 2,009 s each on 16 vCPUs (AMD EPYC).", "HSE06 single point with a core hole, in VASP, from a semilocal warm-up, 5 runs (216 to 217 atoms): 1,426 to 2,812 s each on 16 vCPUs (AMD EPYC, Intel Xeon).", "PBEsol single points without a core hole and with each, in VASP, from a semilocal warm-up, 3 runs (216 to 217 atoms): 415 to 1,146 s each on 16 vCPUs (AMD EPYC).", "PBEsol single point without a core hole, in VASP, from a semilocal warm-up (216 atoms): 205 s on 16 vCPUs (AMD EPYC).", "r²SCAN relaxation in VASP, with core levels and a triplet's single point, 2 runs (512 to 513 atoms): 6,821 to 10,759 s each on 32 vCPUs (AMD EPYC).", "r²SCAN relaxation of the perfect cell in VASP, with core levels (512 atoms): 1,378 s on 32 vCPUs (AMD EPYC).", "r²SCAN single points without a core hole and with each, in VASP, from a semilocal warm-up, 3 runs (512 to 513 atoms): 2,265 to 10,186 s each on 32 vCPUs (AMD EPYC)."]}